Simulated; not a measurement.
{"formula": "NbNi2TeSe2", "space_group": "P2_1/m", "property": "one free layer's structure and bands, and the energy to peel it off the crystal", "method": {"name": "r²SCAN+rVV10", "program": "dft", "known_error": "In our tests its exfoliation energies lay within the wide scatter of measurements for three crystals and 35% under the one measurement for a fourth, and of gapless layers only graphene has been compared, whose work function it put 0.3 eV too low."}, "notes": ["The layer's values leave out spin–orbit coupling.", "The shortest contact between the crystal's layers is Se–Se.", "The layer was relaxed with about 14 Å of vacuum between its images, keeping its symmetry, and wasn't tested for distortions or unstable vibrations. Its cell is converged to about 0.3% by its stress, with any steps made between relaxations in fixed cells.", "The space group and the ground state are the bulk crystal's, as are the sizes of the errors in the later notes, though their warnings about the method hold for the layer too."], "caution": "Some of these results are doubtful; see the notes after them.", "values": {"exfoliation_energy_meV_per_Å2": 22.1, "exfoliation_energy_meV_per_atom": 69, "exfoliation_energy_from_a_better_stacking_meV_per_Å2": 24.2, "layer_band_gap_eV": 0.0, "layer_states_at_fermi_level_per_eV_per_atom": 0.28, "layer_work_function_eV": 4.98, "layer_magnetic_order": "none", "layer_thickness_between_outermost_nuclei_Å": 3.63, "layer_strain_when_freed_percent": {"least": -0.6, "greatest": 0.0}, "layer_spacing_in_the_crystal_Å": 6.62, "shortest_contact_between_layers_Å": 3.74}, "structure": {"free_layer": {"layer_group_in_its_standard_setting": "p2_1/m11", "cell": {"a": 3.504, "b": 10.563, "gamma": 90.0}, "columns": ["element", "x", "y", "height_Å"], "atoms": [["Ni", 0.75, 0.9659, -0.767], ["Ni", 0.25, 0.4082, -0.006], ["Ni", 0.75, 0.5918, 0.006], ["Ni", 0.25, 0.034, 0.767], ["Nb", 0.75, 0.2037, -0.217], ["Nb", 0.25, 0.7963, 0.217], ["Te", 0.75, 0.4144, -1.79], ["Te", 0.25, 0.5856, 1.79], ["Se", 0.25, 0.0784, -1.813], ["Se", 0.75, 0.7537, -1.637], ["Se", 0.25, 0.2463, 1.637], ["Se", 0.75, 0.9216, 1.813]], "relaxed_in": "r²SCAN+rVV10"}, "bulk_crystal": {"cell": {"a": 7.257, "b": 3.524, "c": 10.061, "beta": 106.88}, "sites": [["Ni", "2e", 0.051, 0.25, 0.4328], ["Ni", "2e", 0.5924, 0.25, 0.0914], ["Nb", "2e", 0.2237, 0.25, 0.6963], ["Te", "2e", 0.6049, 0.25, 0.8379], ["Se", "2e", 0.7255, 0.25, 0.4949], ["Se", "2e", 0.9332, 0.25, 0.1823]], "relaxed_in": "r²SCAN+rVV10", "starting_structure": "a calculated one from the Open Quantum Materials Database"}}, "ground_state": {"method": "r²SCAN+rVV10", "program": "dft", "energy_above_hull_meV_per_atom": 39, "magnetic_order": "none"}, "notes_on_the_results": {"notes": ["By an estimate from runs of rigid layers, the crystal would gain 2.0 meV/Å² by sliding its layers to another stacking.", "The remaining notes are on the crystal's structure and ground state.", "Another structure of this formula, one from OQMD in space group P2_1/m too but with its atoms arranged differently, lies 14 meV per atom below the crystal."]}, "run_times": {"this_property": ["r²SCAN+rVV10 single point, 11 runs (12 atoms): from 11 s (96 k-points, cell with vacuum) to 2.0 min (960 k-points) on 16 vCPUs, summing to 9.8 min.", "r²SCAN+rVV10 relaxation in a fixed cell, 4 runs (12 atoms, 96 k-points, cell with vacuum): from 29 s to 47 s (both of those: 5 steps) on 16 vCPUs (Intel Xeon), summing to 2.7 min.", "r²SCAN+rVV10 single point with band energies (12 atoms, 96 k-points, bands at 132 k-points, cell with vacuum): 34 s on 16 vCPUs (Intel Xeon).", "Together these used 3.5 vCPU-hours."]}}